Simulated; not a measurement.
{"formula": "Pt5Zn4In", "space_group": "P4/mmm", "property": "plasma frequency and Fermi velocity", "method": {"name": "r²SCAN", "program": "The DFT code and BoltzTraP2 26.3.1", "known_error": "In our tests on 28 metals, its plasma frequencies missed the measured ones by 13% in the median and were mostly too high, most of all in the magnets Fe and FeSn, at 1.7 and 2.6 times the measured."}, "notes": ["BoltzTraP2 interpolated the bands from 162 irreducible k-points. The sums over the Fermi surface are at 300 K, without spin–orbit coupling. The plasma frequency is Drude's, unscreened. All electrons are taken to have one mean free path λ, which isn't calculated. Correlations that make electrons heavier are left out."], "values": {"plasma_frequency_eV": 6.72, "rms_fermi_velocity_1e5_m_per_s": 10.9, "resistivity_times_mean_free_path_1e-16_ohm_m2": 12.8, "lowest_plasma_frequency_eV": 6.04, "highest_plasma_frequency_eV": 7.91, "resistivity_times_mean_free_path_along_best_axis_1e-16_ohm_m2": 9.66, "resistivity_times_mean_free_path_along_worst_axis_1e-16_ohm_m2": 15.3}, "structure": {"cell": {"a": 2.897, "c": 17.644}, "sites": [["Pt", "1a", 0, 0, 0], ["Pt", "2g", 0, 0, 0.1933], ["Pt", "2g", 0, 0, 0.3872], ["Zn", "2h", 0.5, 0.5, 0.0963], ["Zn", "2h", 0.5, 0.5, 0.2885], ["In", "1d", 0.5, 0.5, 0.5]], "relaxed_in": "r²SCAN", "starting_structure": "a calculated one from the Alexandria database"}, "ground_state": {"method": "r²SCAN", "program": "dft", "energy_above_hull_meV_per_atom": 46, "magnetic_order": "none"}, "notes_on_the_results": {"notes": ["The plasma frequency is 6.04 eV in the ab plane and 7.91 along c, with a root mean square of 6.72. On their own k-mesh, these sums have 0.21 states per eV and atom at the Fermi level.", "The resistivity times λ is 15.3 × 10⁻¹⁶ Ω m² in the ab plane and 9.66 along c, with a harmonic mean of 12.8."]}, "run_times": {"this_property": ["r²SCAN single point with band energies (10 atoms, 392 k-points, bands at 63 k-points): 21 s on 4 vCPUs (AMD EPYC).", "r²SCAN single point with band energies, 2 runs (10 atoms, 392 k-points): 12 s (bands at 162 k-points) and 12 s (bands at 320 k-points) on 16 vCPUs (AMD EPYC).", "BoltzTraP2, band interpolation and Boltzmann transport, 2 runs (10 atoms, 12 bands): 20 s (63 irreducible k-points) and 21 s (162 irreducible k-points) on 4 vCPUs (AMD EPYC).", "Together these used 11 vCPU-minutes."]}}